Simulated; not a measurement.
{"formula": "AgAlTeSe", "space_group": "I2_12_12_1", "property": "doping limits", "method": {"name": "r²SCAN+rVV10 supercells of the charged native defects, at one k-point, corrected for their size, and set against HSE06's band edges", "program": "VASP 6.6.1, with our DFT code for the band edges and the permittivity, and pydefect 0.10.1 for the correction", "known_error": "Where two crystals' limits differed by 0.75 eV or more, the one with the lower value had reached the higher measured carrier density in 26 of 26 p-type pairs, mostly against three oxides, and 36 of 47 n-type ones, and in wide gaps the limits can be too hopeful by 0.7 eV or more."}, "notes": ["The limits are from vacancies of Ag, Al, Te and Se; interstitial Ag, Al, Te and Se; the antisites Se on Ag, Se on Al, Te on Ag, Te on Al, Ag on Se, Ag on Te, Al on Se, Al on Te, Al on Ag and Ag on Al. Net charges are in brackets, with any spin. With its electrons paired, each is taken at its usual charges, or, if it has none, at growing charges of both signs, up to one that is too great for it, and beyond 4 only as far as its ions' full charges lead. Unpaired electrons are tried where one of those states has a level for them. A listed state needn't be the defect's stable one anywhere in the gap, and at a high charge may include carriers that the host traps beside it. The supercell has 48 atoms, and its images lie 11.4 Å apart. There, at one mean-value k-point, away from Γ, VASP relaxed 94 defect structures with PBEsol, and then, with r²SCAN+rVV10, each defect's best at each charge that it held. A relaxation stops, often at its first step in the second functional, once it is predicted to gain under 4 meV more in the first or 8 meV in the second, and that gain is counted. One that runs out of steps may have up to 50 meV left. The size correction (after Kumagai and Oba) uses a static permittivity of 8.8 to 9.2 by axis.", "A limit is the Fermi level at which the first of these native defects costs nothing, and says nothing of whether a dopant dissolves or is shallow.", "The remaining notes are on the crystal's structure and ground state.", "r²SCAN+rVV10 puts Cu's and Ag's filled d levels too high, so such a compound's gap is typically 0.6 to 1.1 eV too narrow, and can close.", "With spin–orbit coupling a gap in r²SCAN+rVV10 is usually too narrow, so it needn't be nearer the real one than the gap without."], "caution": "Some of these results are doubtful; see the notes after them.", "values": {"host_band_gap_eV": 2.07, "p_type_limit_above_valence_band_eV": 0.12, "n_type_limit_below_conduction_band_eV": 0.83, "growth_for_these_limits": "the best for each doping"}, "structure": {"cell": {"a": 6.078, "b": 6.281, "c": 11.382}, "sites": [["Ag", "4c", 0, 0.25, 0.1107], ["Al", "4c", 0, 0.25, 0.6164], ["Te", "4a", 0.7328, 0, 0.25], ["Se", "4b", 0.25, 0.9593, 0]], "relaxed_in": "r²SCAN+rVV10", "starting_structure": "a calculated one, made by putting other elements into a structure from the Materials Project or the Crystallography Open Database and relaxing it with the learned potential PET-OMat"}, "ground_state": {"method": "r²SCAN+rVV10", "program": "our DFT code", "energy_above_hull_meV_per_atom": 27, "magnetic_order": "none"}, "notes_on_the_results": {"notes": ["Aligned by the mean electrostatic potential, HSE06's valence-band top lies 0.36 eV below r²SCAN+rVV10's, and its conduction-band bottom 0.14 eV above r²SCAN+rVV10's, whose gap is 1.57 eV with the supercell's settings. These values leave out spin–orbit coupling, which narrows the ground state's gap by 0.14 eV. The chemical potentials are bounded by the crystal's competing phases, calculated in our DFT code with r²SCAN+rVV10 at 0 K. Any lower form of its own formula is ignored. These energies put the crystal 27 meV per atom above its competing phases of other formulas, which is within the functional's error, so it is taken as level with them, which narrows the chemical potentials' range or fixes them.", "p-type limit: 0.12 eV, counted from the valence-band top into the gap. With the Fermi level there, Al on Ag (2+) costs nothing. By HSE06's edges that is too near the edge to tell whether p-type doping is hindered. This is with chemical potentials, counted from the elements at 0 K, of −0.12 eV for Ag, −1.47 eV for Al, 0.00 eV for Te and −0.68 eV for Se, in equilibrium with elemental Te, solid AgAlTe₂ from the Materials Project, solid Ag₂Te from our own calculations and solid Al₂Se₃ (structure by analogy). The limit depends on how stable solid Ag₂Te really is, for which only a predicted structure was used.", "In that growth, with the Fermi level at the valence-band top, the formation energies, in the order in which the donors would pin it, are −0.25 eV for Al on Ag (2+), −0.02 eV for interstitial Ag (+), 0.87 eV for interstitial Al (3+), 1.11 eV for Te on Ag (3+), 0.84 eV for Te on Ag (2+, spin 1/2), 1.07 eV for the Se vacancy (2+), 2.26 eV for Se on Ag (3+), 1.54 eV for the Te vacancy (2+), 3.80 eV for Al on Se (4+, spin 1/2), 1.97 eV for interstitial Al (2+, spin 1/2), 3.08 eV for Ag on Se (3+), 1.03 eV for Al on Ag (+, spin 1/2), 3.11 eV for Al on Te (3+), 2.11 eV for Se on Ag (2+, spin 1/2), 1.06 eV for Te on Ag (+), 1.15 eV for Te on Al (+), 1.68 eV for Ag on Se (+), 1.72 eV for Se on Ag (+), 3.66 eV for Al on Te (2+, spin 1/2), 3.68 eV for Al on Se (2+, spin 1/2), 1.96 eV for Ag on Te (+), 2.13 eV for Se on Al (+), 2.48 eV for the Se vacancy (+, spin 1/2), 2.70 eV for the Te vacancy (+, spin 1/2), 3.51 eV for Al on Se (+) and 3.76 eV for Al on Te (+). Where a defect costs more at a greater charge, by these energies it never takes that charge with the Fermi level in the gap. For Al on Se (3+) and Al on Te (5+) there is only a rough estimate from PBEsol, by which each would pin the Fermi level later. Al on Ag (2+) has 2 Se at 2.50 Å and 2 Te at 2.63 Å, where Ag had 2 Se at 2.69 Å and 2 Te at 2.76 Å.", "n-type limit: 0.83 eV, counted from the conduction-band bottom into the gap. With the Fermi level there, the Ag vacancy (−) costs nothing. This is with chemical potentials, counted from the elements at 0 K, of 0.00 eV for Ag, −1.10 eV for Al, −0.25 eV for Te and −0.93 eV for Se, in equilibrium with elemental Ag, solid AgAlTe₂ from the Materials Project, solid Ag₂Te from our own calculations and solid Al₂Se₃ (structure by analogy).", "In that growth, with the Fermi level at the conduction-band bottom, the formation energies, in the order in which the acceptors would pin it, are −0.83 eV for the Ag vacancy (−), −0.32 eV for Ag on Al (2−), −0.07 eV for the Al vacancy (3−), 0.27 eV for the Al vacancy (2−, spin 1/2), 0.45 eV for Ag on Al (−, spin 1/2), 1.15 eV for interstitial Se (2−), 1.40 eV for the Te vacancy (2−), 1.50 eV for the Se vacancy (2−), 2.71 eV for the Te vacancy (3−, spin 1/2), 2.83 eV for Ag on Te (3−), 4.36 eV for Ag on Se (4−, spin 1/2), 2.24 eV for Ag on Te (2−, spin 1/2), 2.59 eV for Ag on Se (2−, spin 1/2), 4.01 eV for Ag on Se (3−), 4.04 eV for Al on Te (3−), 1.45 eV for the Se vacancy (−, spin 1/2), 1.47 eV for interstitial Se (−, spin 1/2), 4.72 eV for Al on Se (3−), 3.20 eV for interstitial Te (2−), 1.64 eV for the Te vacancy (−, spin 1/2), 1.67 eV for Ag on Te (−), 3.36 eV for Al on Te (2−, spin 1/2), 1.70 eV for Ag on Se (−), 3.74 eV for Al on Se (2−, spin 1/2), 3.05 eV for Al on Se (−), 3.12 eV for interstitial Te (−, spin 1/2) and 3.40 eV for Al on Te (−). Where a defect costs more at a greater charge, by these energies it never takes that charge with the Fermi level in the gap. For a lower form of interstitial Te (2−) there is only a rough estimate from PBEsol, by which it would pin the Fermi level later. Around the Ag vacancy (−), its 2 nearest Se (at first 2.69 Å away) move about 0.1 Å inwards, and its 2 nearest Te (at first 2.76 Å away) move about 0.3 Å inwards.", "Se on Al (3+), Se on Al (2+), Te on Al (3+), Te on Al (2+), Ag on Se (2+), Ag on Te (3+), Ag on Te (2+) and Al on Se (5+) are left out, since each doesn't hold that charge here, and takes electrons from the valence band or from distant atoms. Whether a defect holds a charge was tested only in PBEsol or r²SCAN, so a state that is left out might be held with the Fermi level between r²SCAN's band edge and HSE06's. The p-type limit lies beyond r²SCAN's own band edge, so such a state could pin the Fermi level sooner. A hole or an electron in a wide orbital that is made of a band's own states is taken to move with that band's edge from r²SCAN to HSE06. The formation energies above include that change, which is 0.36 eV for Se on Ag (2+, spin 1/2), 0.72 eV for Ag on Se (3+), 0.36 eV for Al on Se (4+, spin 1/2), 0.14 eV for the Te vacancy (3−, spin 1/2), 0.28 eV for Ag on Se (3−), 0.14 eV for Ag on Se (2−, spin 1/2) and 0.14 eV for Al on Se (2−, spin 1/2)."]}, "run_times": {"this_property": ["Our DFT code, r²SCAN single point, 2 runs (8 atoms): 12 s (48 k-points) and 19 s (180 k-points) on 4 vCPUs (AMD EPYC).", "Our DFT code, r²SCAN single point with band energies, 2 runs (8 atoms, 48 k-points): 9 s (bands at 4 k-points) and 21 s (bands at 76 k-points) on 4 vCPUs (AMD EPYC).", "Our DFT code, HSE06 single point with band energies (8 atoms, 48 k-points, bands at 2 k-points): 57 s on 16 vCPUs (AMD EPYC).", "Our DFT code, r²SCAN single point with band energies (8 atoms, 5×5×5 k-mesh, bands at 4 k-points): 12 s on 4 vCPUs (AMD EPYC).", "Our DFT code, r²SCAN DFPT Γ-point phonons, permittivity and Born charges with their ground state (8 atoms, 72 k-points, 6×6×6 k-mesh for the density and further k-points of its own for the field's response): 56 s on 16 vCPUs (AMD EPYC).", "pydefect, finite-size charge corrections, 149 runs: 2 to 4 s each on 4 vCPUs, summing to 6.1 min.", "Its runs, timed or not, include those on the perfect crystal, and any on an element, but not those behind its hull of competing phases."]}}